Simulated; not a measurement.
{"formula": "RbMn2PuCl8", "space_group": "R32", "property": "magnetic ground state among collinear orders", "method": {"name": "r²SCAN+U+rVV10 (U = 1.7 eV on Mn)", "program": "dft", "known_error": "On oxides and halides with a U in our tests, it told rightly whether a magnet has a net moment or is an antiferromagnet in 158 of 184, missed measured ordered moments by 0.3 μB on average, and gave an order to 10 of 11 that really have none."}, "notes": ["The moments are spins alone, and a site's is that within a sphere whose radius is about 0.4 of its atom's shortest bond.", "A label such as Cl1 counts that element's sites, in the structure's order.", "The values with spin–orbit coupling rest on a further run, with no atom moved and the spins started along c. All the others leave it out. A small change in an actinide's spin doesn't show that the coupling matters little.", "A partly filled 5f shell has several states in r²SCAN, and a calculation can end in one that is up to 0.1 eV per atom above the lowest, with another gap and another ranking of the magnetic orders.", "The moments on plutonium are the spins alone, without the orbital moment, which opposes the spin and is usually as large or larger. The real moments on plutonium, and their order, may be quite different, or they may vanish. With five 5f electrons plutonium's real moment is about 1 μB at most, and with six it is zero, so a larger spin here doesn't mean a larger real moment.", "r²SCAN puts the filled 5f levels of plutonium too high and the empty ones too low, so the real gap may be much wider than r²SCAN's, as it was by 1.5 to 2 eV in our tests of three dioxides.", "The ground state's two gaps alone don't show whether spin–orbit coupling has inverted the bands.", "With spin–orbit coupling a gap in r²SCAN+U+rVV10 is usually too narrow, unless the bands are inverted, so it needn't be nearer the real one than the gap without."], "caution": "Some of these results are doubtful; see the notes after them.", "structure": {"cell": {"a": 6.328, "c": 29.181}, "sites": [["Rb", "3a", 0, 0, 0], ["Mn", "6c", 0, 0, 0.2567], ["Pu", "3b", 0, 0, 0.5], ["Cl", "6c", 0, 0, 0.3349], ["Cl", "18f", -0.0107, 0.3469, 0.2268]], "relaxed_in": "r²SCAN+U+rVV10 (U = 1.7 eV on Mn)", "starting_structure": "a calculated one from the Alexandria database"}, "values": {"magnetic_order": "ferromagnetic", "kind_of_order_is_decided_in_this_method": true, "net_moment_μB_per_formula_unit": 15.0, "magnetisation_T": 0.52, "site_moments_μB": {"Mn": 4.26, "Pu": 4.74, "Cl1": 0.04}, "with_spin_orbit": {"sizes_of_spin_moments_μB": {"Mn": 4.26, "Pu": 4.6}, "net_spin_moment_μB_per_formula_unit": 14.87}, "without_it_on_the_same_k_points": {"sizes_of_spin_moments_μB": {"Mn": 4.26, "Pu": 4.74}, "net_spin_moment_μB_per_formula_unit": 15.0}, "list_of_orders": [{"order": "parallel spins", "energy_meV_per_magnetic_atom": 0}, {"order": "spins opposed in 1/3 of the Mn–Pu pairs at 4.52 Å and 2/3 of the Mn–Mn pairs at 5.76 Å", "energy_meV_per_magnetic_atom": 3.7}, {"order": "spins opposed in 1/3 of the Mn–Pu pairs at 4.52 Å and 1/3 of the Mn–Mn pairs at 5.76 Å", "energy_meV_per_magnetic_atom": 3.7}, {"order": "spins opposed in all of the Mn–Pu pairs at 4.52 Å and all of the Mn–Mn pairs at 5.76 Å", "energy_meV_per_magnetic_atom": 97}, {"order": "Mn opposed to Pu (spins opposed in all of the Mn–Pu pairs at 4.52 Å and none of the Mn–Mn pairs at 5.76 Å)", "energy_meV_per_magnetic_atom": 97}]}, "ground_state": {"method": "r²SCAN+U+rVV10", "program": "dft", "energy_above_hull_meV_per_atom": 130}, "notes_on_the_results": {"notes": ["By their coarse meshes of k-points, the list's energies can be several meV off.", "This is the lowest state found from 11 collinear starts. The list's distances and energies, per Mn or Pu atom, are from rougher runs with fewer k-points, on the structure relaxed from parallel spins. With the two compared states relaxed and with the full k-points, the best other state lies 2.3 meV per Mn or Pu atom higher. The list leaves out further states, from +6.8 up. In the list, the state at +97 is a metal."]}}